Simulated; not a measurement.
{"formula": "BaBiO(AsO4)", "space_group": "C2/m", "property": "band gap", "method": {"name": "HSE06, without phonons or spin–orbit coupling, but for the values that name the coupling", "program": "dft", "known_error": "In our tests on 56 compounds of Tl, Pb or Bi, HSE06 without spin–orbit coupling missed the measured gap by 0.5 eV on average, and was usually too wide."}, "notes": ["HSE06's band edges were sought on its k-mesh, at points where the ground state's bands lie at or near their edges, and where its own levels pointed to a narrower gap. So a place that symmetry doesn't fix is usually taken from those bands, and is only rough.", "The change that spin–orbit coupling makes to the gap is from HSE06 made self-consistent with it.", "In our tests on 16 gaps under 4 eV, HSE06 with the coupling was 0.2 eV narrower than measured on average, and it can be 1 eV narrower in an ionic crystal.", "Coordinates of k are in the reciprocal axes of the conventional cell."], "structure": {"cell": {"a": 13.568, "b": 5.627, "c": 7.219, "beta": 112.6}, "sites": [["Ba", "4i", 0.176, 0, 0.147], ["Bi", "4i", 0.4878, 0, 0.7561], ["As", "4i", 0.1565, 0, 0.6517], ["O", "4g", 0, 0.2715, 0], ["O", "4i", 0.0814, 0, 0.4063], ["O", "4i", 0.2891, 0, 0.69], ["O", "8j", 0.1394, 0.2451, 0.7758]], "relaxed_in": "r²SCAN", "starting_structure": "a calculated one from the Open Quantum Materials Database"}, "values": {"band_gap_eV": 4.26, "gap_type": "indirect", "valence_top_at": "near k = (0, 0.6, 0)", "conduction_bottom_at": "zone-boundary point k = (1, 0, −0.5)", "least_direct_gap_eV": 4.55, "least_direct_gap_at": "zone-boundary point k = (1, 0, 0)", "band_gap_with_spin_orbit_eV": 4.03, "least_direct_gap_with_spin_orbit_eV": 4.28}, "ground_state": {"method": "r²SCAN", "program": "dft", "energy_above_hull_meV_per_atom": 30, "band_gap_eV": 3.5, "band_gap_with_spin_orbit_eV": 3.27, "magnetic_order": "none"}, "notes_on_the_results": {"notes": ["The remaining notes are on the crystal's structure and ground state.", "Another structure of this formula, one built by analogy with a form of CaBiAsO₅, in space group P-1, lies 29 meV per atom below the crystal."]}, "run_times": {"this_property": ["HSE06 single point with band energies, 2 runs (16 atoms): 12 s (16 k-points, bands at 3 k-points) and 20 s (30 k-points, bands at 6 k-points) on 16 vCPUs (AMD EPYC).", "HSE06+SOC single point with band energies (16 atoms, 16 k-points, bands at 3 k-points): 87 s on 16 vCPUs (AMD EPYC).", "Together these used 32 vCPU-minutes."]}}